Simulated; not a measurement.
{"formula": "La2YMg", "space_group": "I4/mmm", "property": "relaxed structure and formation energy", "method": {"name": "r²SCAN", "program": "dft", "known_error": "On alloys and other crystals with few anions or none in our tests, it missed measured formation enthalpies by 0.05 eV per atom and volumes by 1.5% on average. Its competing phases and elements may have used any of our builds. Put on one zero, their energies agreed within 0.13 meV per atom in nine of ten, but about one magnetic run in fifty ended in another state."}, "notes": ["A learned potential took the relaxation's first steps, and DFT finished it. No distortion of lower symmetry was looked for, except any that an order of spins or orbitals brings, so the crystal may be unstable against one.", "The hull is built from a list of measured and predicted phases of these elements, in the same method. Most of those were relaxed by a learned potential and then loosely by DFT, which in a few left the potential's cell as it was.", "In our tests the cohesive energies of 22 transition metals missed by 0.4 eV per atom on average, and a compound carries its elements' errors in proportion.", "The states at the Fermi level are averaged over about 0.1 eV.", "A label such as La1 counts that element's sites, in the structure's order.", "The formation energy is relative to double hcp La, hcp Y (ferromagnetic in r²SCAN, unlike the real metal; the moments lower that metal by about 40 meV per Y atom) and hcp Mg.", "Our list of phases has no other structure of this formula, so none was compared.", "r²SCAN can give a metal moments that are too large, or that the real one lacks, and can choose the wrong order."], "values": {"formation_energy_eV_per_atom": -0.053, "energy_above_hull_meV_per_atom": 16, "cohesive_energy_eV_per_atom": 3.48, "band_gap_eV": 0.0, "states_at_fermi_level_per_eV_per_atom": 0.92, "unenhanced_sommerfeld_coefficient_mJ_per_K2_per_mol_of_atoms": 2.16, "density_g_per_cm3": 4.81, "volume_Å3_per_atom": 33.76, "magnetic_order": "antiferromagnetic", "kind_of_order_is_decided_in_this_method": true, "net_moment_μB_per_formula_unit": 0.0, "dimensions_of_bonding": 3, "is_polar": false, "nearest_neighbours_Å": {"Y–Mg": 3.36, "La–Mg": 3.39, "La–La": 3.73}, "neighbours": {"La1": "8 La (4 at 3.73 and 4 at 3.83 Å) and 4 Y at 3.77 Å [cuboctahedron]", "La2": "4 Mg at 3.39 Å, 4 La at 3.73 Å and 4 Y at 3.83 Å", "Y": "4 Mg at 3.36 Å and 8 La (4 at 3.77 and 4 at 3.83 Å)", "Mg": "4 Y at 3.36 Å and 4 La at 3.39 Å"}, "shortest_distances_of_other_pairs_Å": {"Mg–Mg": 3.83}, "lowest_mixture_of_other_formulas": [{"formula": "La4Mg", "space_group": "I4/mmm", "share_of_atoms": 0.417, "formation_energy_eV_per_atom": -0.065, "structure_is_from": "the Materials Project"}, {"formula": "LaMg", "space_group": "Pm-3m", "share_of_atoms": 0.333, "formation_energy_eV_per_atom": -0.125, "structure_is_from": "the Materials Project"}, {"formula": "Y", "share_of_atoms": 0.25}], "energy_above_that_mixture_meV_per_atom": 16}, "structure": {"cell": {"a": 5.418, "c": 18.4}, "sites": [["La", "4c", 0, 0.5, 0], ["La", "4e", 0, 0, 0.139], ["Y", "4e", 0, 0, 0.3579], ["Mg", "4d", 0, 0.5, 0.25]], "relaxed_in": "r²SCAN", "before_relaxation": {"source": "a calculated one from the Alexandria database", "space_group": "I4/mmm", "cell": {"a": 5.349, "c": 18.211}, "sites": [["La", "4c", 0, 0.5, 0], ["La", "4e", 0, 0, 0.1357], ["Y", "4e", 0, 0, 0.3592], ["Mg", "4d", 0, 0.5, 0.25]]}}, "run_times": {"relaxation_and_ground_state": ["The learned potential PET-MAD, first guess at the structure, which DFT may not use (8 atoms): 12 s on 4 vCPUs (AMD EPYC).", "r²SCAN single point, 8 runs (8 atoms): from 11 s (200 k-points, light settings) to 1.7 min (200 k-points, spin-polarised, light settings) on 4 vCPUs (AMD EPYC), summing to 4.2 min.", "r²SCAN single point, 6 runs (16 atoms): from 18 s (100 k-points, spin-polarised, light settings) to 37 s (200 k-points, spin-polarised) on 16 vCPUs (AMD EPYC), summing to 2.8 min.", "r²SCAN relaxation (8 atoms, 147 k-points, 5 steps): 20 s on 4 vCPUs (AMD EPYC).", "r²SCAN relaxation (16 atoms, 72 k-points, spin-polarised, 5 steps): 37 s on 16 vCPUs (AMD EPYC).", "r²SCAN single point with band energies (16 atoms, 200 k-points, bands at 96 k-points, spin-polarised): 77 s on 16 vCPUs (AMD EPYC).", "Together these used 94 vCPU-minutes."]}}